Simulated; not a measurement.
{"subject": "Segregation of O to the coherent interface of Rh(111) with Ru(0001)", "series": ["Guests at the coherent interface of Rh(111) with Ru(0001), in which the guest changes", "O at the interfaces of Rh (fcc), in which the other material or the faces that meet changes"], "method": "Plane-wave PAW r²SCAN, at a cutoff of 540 eV, with no spin–orbit coupling, zero-point energy or entropy. The periodic cell has 132 sites and one guest for every 0.75 nm² of the interface, 9.3 Å from its images. Its size is fixed, and its second interface, whose atoms are held, is 15.4 Å away across the Rh. The learned potential PET-MAD proposed forms at the interface from 35 starts. r²SCAN relaxed 6 of those forms, mostly the likeliest to be lowest. The perfect crystal, in a cell of 108 sites, was searched likewise. The starts had the guest both on sites and in holes, and an atom that it replaces goes to the perfect crystal. A guest beside a vacancy wasn't tried, and a large one may lie lower there. Nor was it tried on the sites of the Ru or inside that, where it may lie lower. Relaxations ran to 0.015 eV/Å, looser than the program's default, on 6 k-points with a Gaussian smearing of 0.25 eV. Each energy is a single point on 33 k-points, at a smearing of 0.15 eV, with a search for lower electronic states, extrapolated to no smearing. In those the program solves a few k-points and interpolates to the rest, which isn't its default, and the search's trials take a coarser mesh. The other cells' meshes are about as dense. The other methods are such single points on r²SCAN's lowest structures, scaled to their own volume of Rh: PBEsol (510 eV, lengths × 0.9943) and RPBE (510 eV, lengths × 1.0142). Neighbours are an element's atoms up to 1.25 times as far as its nearest. A segregation energy is a form's energy less that of the guest's lowest form in the perfect crystal, so a negative one means that the interface binds it. Whether the guest would dissolve or precipitate isn't tested.", "known_errors": "In our tests on 6 cases at interfaces, twice the area moved the lowest segregation energy by 0.04 eV on average (8% of the mean size, and at most 0.11 eV), and the change in the work of separation by 0.07 eV on average (8% of the mean size, and at most 0.18 eV). Harder searches on other potentials found a form over 0.05 eV lower, in the bulk or at the interface, in none of 20 random cases, and on the faces in 4 of 20. None of those tests had a compound wire or SiO2. ", "lab_check": "Too few measurements could be compared to pass or fail our segregation energies at interfaces. Against the only one, a loosely measured enthalpy at Al's interface with Al₂O₃, r²SCAN bound the guest too weakly, by 57% of the measured size.", "clean_interface": {"method": "r²SCAN", "surface_cells_of_wire_and_partner": [1, 1], "angle_between_their_shortest_lattice_vectors_deg": 0.0, "wire_strain_percent": 0, "partner_principal_strains_percent": [-0.6, -0.6], "wire_thickness_A": 15.4, "partner_thickness_A": 8.5, "wire_atoms_in_a_full_layer": 12, "wire_atoms_added_at_the_interface": 0, "wires_outer_layers": [{"atoms": 12, "spacing_from_the_partners_first_layer_A": 2.16}], "pairs_across_the_interface": {"Rh-Ru": {"shortest_A": 2.66, "within_3.46_A": {"pairs_per_nm2": 48.0, "mean_A": 2.66}}}, "work_of_separation_J_m2": 5.1, "work_of_parting_one_layer_within_the_wire_J_m2": 4.34, "found_by": "learned potentials' searches over translations and the number of the wire's atoms, with the lowest forms relaxed in r²SCAN. The orientation and termination were chosen, and the interface was kept sharp."}, "in_the_perfect_crystal": [{"form": "interstitial", "r²SCAN": {"nearest_site_of_the_clean_cell_A": 1.64, "guest_to_neighbours_A": {"Rh": [1.91, 1.91, 1.91, 1.91]}, "guest_Voronoi_volume_A3": 10.2, "largest_move_of_the_host_A": 0.26, "guest_Bader_charge_e": -0.87}}, {"form": "in place of Rh", "r²SCAN": {"site_without_the_guest": {"neighbours": "12 Rh at a mean 2.69 Å", "Voronoi_volume_A3": 13.7}, "guest_off_that_site_A": 1.05, "guest_to_neighbours_A": {"Rh": [1.97, 1.97, 1.97]}, "guest_Voronoi_volume_A3": 12.9, "largest_move_of_the_host_A": 0.07, "guest_Bader_charge_e": -0.8, "above_the_lowest_eV": 0.29}}], "at_the_interface": [{"form": "interstitial, 2.7 Å from the plane", "such_places_per_nm2": 15.99, "r²SCAN": {"nearest_site_of_the_clean_cell_A": 1.65, "guest_to_neighbours_A": {"Rh": [1.91, 1.91, 1.91, 1.91]}, "guest_Voronoi_volume_A3": 10.3, "largest_move_of_the_host_A": 0.26, "guest_Bader_charge_e": -0.88, "segregation_energy_eV": -0.22}}, {"form": "in place of Rh, on the plane", "such_places_per_nm2": 15.99, "r²SCAN": {"site_without_the_guest": {"neighbours": "3 Ru at a mean 2.66 Å and 9 Rh at a mean 2.70 Å", "Voronoi_volume_A3": 13.7}, "guest_off_that_site_A": 1.02, "guest_to_neighbours_A": {"Ru": [1.96, 1.96, 1.97]}, "guest_Voronoi_volume_A3": 12.9, "largest_move_of_the_host_A": 0.06, "guest_Bader_charge_e": -0.87, "segregation_energy_eV": -0.18}}, {"form": "interstitial, 3.9 Å from the plane", "such_places_per_nm2": 15.99, "r²SCAN": {"nearest_site_of_the_clean_cell_A": 1.64, "guest_to_neighbours_A": {"Rh": [1.91, 1.91, 1.91, 1.92]}, "guest_Voronoi_volume_A3": 10.3, "largest_move_of_the_host_A": 0.27, "guest_Bader_charge_e": -0.87, "segregation_energy_eV": -0.11}}, {"form": "interstitial, 0.4 Å from the plane, towards the Ru", "such_places_per_nm2": 15.99, "r²SCAN": {"nearest_site_of_the_clean_cell_A": 1.44, "guest_to_neighbours_A": {"Rh": [1.87], "Ru": [1.91, 1.91, 1.91]}, "guest_Voronoi_volume_A3": 9.9, "largest_move_of_the_host_A": 0.44, "guest_Bader_charge_e": -0.94, "segregation_energy_eV": -0.05}}, {"form": "interstitial, 1.7 Å from the plane", "such_places_per_nm2": 15.99, "r²SCAN": {"nearest_site_of_the_clean_cell_A": 1.63, "guest_to_neighbours_A": {"Rh": [1.91, 1.91, 1.91, 1.91]}, "guest_Voronoi_volume_A3": 10.3, "largest_move_of_the_host_A": 0.27, "guest_Bader_charge_e": -0.88, "segregation_energy_eV": 0.09}}, {"form": "interstitial, 0.6 Å from the plane", "such_places_per_nm2": 15.99, "r²SCAN": {"nearest_site_of_the_clean_cell_A": 1.62, "guest_to_neighbours_A": {"Rh": [1.91, 1.91, 1.91], "Ru": [1.92]}, "guest_Voronoi_volume_A3": 10.3, "largest_move_of_the_host_A": 0.29, "guest_Bader_charge_e": -0.91, "segregation_energy_eV": 0.17}}], "lowest_form": {"segregation_energy_eV": {"r²SCAN": -0.22, "PBEsol": -0.2}, "agreement": "The methods agree on the sign. In r²SCAN and PBEsol the interface binds the guest. They span 0.02 eV, or 9% of the largest."}, "cohesion": {"method": "The cell is parted between its two materials by 13 Å of vacuum, with a dipole correction, and relaxed. The change in the work of separation is the guest's energy on the faces less that in its lowest form at the interface (Rice and Wang's measure), so a positive one strengthens it and a negative one embrittles it. This is ideal brittle parting, with no plasticity, and it matters only as far as the guest gathers there. r²SCAN relaxed 5 of the potential's forms on the faces. The two materials stay joined at the cell's second interface.", "lab_check": "This sort missed its lab check, of the sign of a guest's effect on adhesion. With the guest in the lowest form that counted on either face, r²SCAN (in some cases r²SCAN+rVV10) had the right sign in 12 of 13 cases where it lowers a measured adhesion, and in 6 of 11 where it raises one (3 of 11 before we found values on oxides' faces unsound, and stopped counting them). With the guest kept on the wire's face those were 9 of 13 and 9 of 11. Most of the measurements are loose, and a bare face can be far more reactive than a real one.", "doubts": ["Some of these results are doubtful; see the notes after them."], "with_the_guest_on_the_face_of_the_wire": {"form": "added, 1.3 Å beyond the outermost plane of the face of Rh", "r²SCAN": {"guest_to_neighbours_A": {"Rh": [1.98, 1.98, 1.98]}, "largest_move_of_the_host_A": 0.1, "guest_Bader_charge_e": -0.79, "change_in_work_function_eV": 0.18, "segregation_energy_eV": -3.22}, "change_in_work_of_separation_eV_per_guest": {"r²SCAN": -3.01, "PBEsol": -3.37}, "at_this_coverage": {"r²SCAN": {"J_m2": -0.64, "percent_of_the_clean_work": -12.6}}, "agreement": "The methods agree on the sign. In r²SCAN and PBEsol it lowers the work of this parting, which isn't the easiest. They span 0.36 eV, or 11% of the largest."}, "with_the_guest_on_the_face_of_the_other_material": {"form": "added, 1.2 Å beyond the outermost plane of the face of Ru", "r²SCAN": {"guest_to_neighbours_A": {"Ru": [1.98, 1.98, 1.98]}, "largest_move_of_the_host_A": 0.11, "guest_Bader_charge_e": -0.91, "change_in_work_function_eV": 0.07, "segregation_energy_eV": -4.08}, "change_in_work_of_separation_eV_per_guest": {"r²SCAN": -3.87, "PBEsol": -4.16}, "at_this_coverage": {"r²SCAN": {"J_m2": -0.83, "percent_of_the_clean_work": -16.2}}, "agreement": "The methods agree on the sign. In r²SCAN and PBEsol it lowers the work of separation of the interface. They span 0.29 eV, or 7% of the largest."}, "notes_on_the_results": {"doubts": ["In r²SCAN, on the faces, the cell without the guest is magnetic, which may be an artefact.", "The clean Rh parts more easily within itself, so this isn't where the joint would break, and its own atoms may also gain by staying on the other face."]}}, "structure": {"about": "The lowest form at the interface, relaxed in r²SCAN, in Å, from the guest outwards. The interface is normal to z.", "cell": [[8.062, 4.654, 0.0], [-8.062, 4.654, 0.0], [1.344, -0.776, 23.932]], "atoms": "O 0.00 0.00 0.00; Rh 0.00 -1.79 -0.67; Rh -1.55 0.90 -0.67; Rh 1.55 0.90 -0.66; Rh 0.00 0.00 1.91; Rh -2.69 -1.55 -0.58; Rh 2.69 -1.55 -0.58; Rh 0.00 3.10 -0.58; Rh 2.70 0.00 1.67; Rh 1.35 -2.34 1.67; Rh 1.34 2.34 1.67; Rh -1.35 -2.34 1.67; Rh -2.70 0.00 1.67; Rh -1.35 2.34 1.67; Rh 1.34 -0.77 -2.80; Rh -1.34 -0.77 -2.80; Rh 0.00 1.55 -2.80; Ru -1.38 -0.79 3.88; Ru 1.38 -0.79 3.88; Ru 0.00 1.60 3.88; Rh 4.08 0.79 -0.59; Rh -4.08 0.79 -0.59; Rh 0.00 -3.14 -2.83; Rh 2.72 1.57 -2.82; Rh -2.72 1.57 -2.82; Ru 0.00 -3.10 3.83; Ru -2.69 1.56 3.83; Ru 2.69 1.56 3.83; Rh 4.03 -2.33 1.66; Rh 0.00 -4.65 1.66; Rh -4.03 -2.33 1.66; Rh -2.68 -3.10 -2.79; Rh 4.02 -0.77 -2.79; Rh -4.02 -0.77 -2.79; Rh 1.34 3.87 -2.79; Rh -1.35 3.87 -2.79; Rh 0.00 0.00 -4.98; Rh -5.34 -1.51 -0.59; Rh 5.34 -1.52 -0.59; Ru -2.69 -3.09 3.83; Ru 2.69 -3.10 3.83; Ru -4.03 -0.77 3.83; Ru 4.03 -0.77 3.83; Rh 5.37 0.00 1.66; Rh -5.38 0.00 1.66; Rh 1.34 -2.33 -4.98; Rh -1.34 -2.33 -4.98; Rh 2.69 0.01 -4.98; Rh -2.69 0.01 -4.98; Rh 1.35 2.33 -4.98; Rh -1.35 2.33 -4.98; Ru 0.00 0.00 5.96; Rh -5.38 1.56 -2.79; Ru 1.34 -2.33 5.96; Ru 2.69 0.01 5.96; Ru -1.34 -2.33 5.96; Ru -2.69 0.01 5.96; Ru 1.35 2.33 5.96; Ru -1.35 2.33 5.96; Rh 6.70 0.73 -0.59; Rh -6.70 0.73 -0.59; Rh -4.02 -2.32 -4.99; Rh 0.00 4.64 -4.99; Rh -4.04 2.34 -4.99; Rh 5.37 0.00 -4.98; Rh -5.37 0.00 -4.98; Rh 1.34 0.78 -7.17; Rh 0.00 -1.55 -7.17; Rh -1.34 0.78 -7.17; Ru 0.00 -4.65 5.95; Ru 4.03 -2.33 5.95; Ru -4.03 -2.33 5.95; Ru -6.72 -0.77 3.83; Ru 6.72 -0.77 3.83; Rh 2.68 -1.55 -7.17; Rh 0.00 3.10 -7.17; Rh -2.68 -1.55 -7.17; Ru 5.37 0.00 5.95; Ru -5.38 0.00 5.95; Ru 1.35 -0.77 8.09; Ru -1.34 -0.77 8.09; Ru 0.00 1.56 8.09; Rh 4.03 0.78 -7.17; Rh -4.03 0.78 -7.17; Rh -2.69 3.10 -7.17; Ru 0.00 -3.10 8.09; Ru 2.69 1.56 8.09; Ru -2.69 1.56 8.09; Ru -2.69 -3.10 8.08; Ru 2.69 -3.10 8.08; Ru -4.03 -0.77 8.08; Ru 4.03 -0.77 8.08; Rh -5.37 -1.55 -7.17; Rh 0.00 1.55 -9.35; Rh 1.34 -0.77 -9.35; Rh -1.34 -0.77 -9.35; Rh 6.72 0.78 -7.17; Rh 0.00 -3.10 -9.35; Rh 2.69 1.55 -9.35; Rh -6.72 0.78 -7.17; Rh -2.69 1.55 -9.35; Ru 0.00 0.00 10.19; Rh 4.03 -0.77 -9.35; Rh -2.69 -3.10 -9.35; Rh -4.03 -0.77 -9.35; Rh -1.35 3.88 -9.35; Ru -6.72 -0.77 8.08; Ru 6.72 -0.77 8.08; Ru 1.34 -2.33 10.19; Ru -1.34 -2.33 10.19; Ru 2.69 0.00 10.19; Ru -2.69 0.00 10.19; Ru 1.34 2.33 10.19; Ru -1.34 2.33 10.19; Rh -5.38 1.55 -9.35; Ru 4.03 -2.33 10.19; Ru 0.00 -4.65 10.19; Ru -4.03 -2.33 10.19; Ru 5.37 0.00 10.19; Ru -5.37 0.00 10.19; Rh -6.72 -0.77 -9.35; Rh 0.00 0.00 -11.57; Rh 2.69 0.00 -11.57; Rh 1.34 -2.33 -11.57; Rh -1.34 -2.33 -11.57; Rh -2.69 0.00 -11.57; Rh 1.34 2.33 -11.57; Rh -1.34 2.33 -11.57; Rh -4.03 -2.33 -11.57; Rh -4.03 2.33 -11.57; Rh 5.37 0.00 -11.57; Rh -5.38 0.00 -11.57; Rh -8.06 0.00 -11.57"}, "notes_on_the_results": {"doubts": ["In RPBE, at the interface, there's no value. Another form or spin state lies over 0.05 eV below r²SCAN's lowest there, in that method."]}, "run_times": ["relaxations with the learned potential PET-MAD, which propose the guest's sites, 3 runs (108 to 132 atoms): 64 to 155 s each on 16 vCPUs (AMD EPYC, Intel Xeon).", "r²SCAN relaxation, 4 runs (108 to 109 atoms): 141 to 276 s each on 8 vCPUs (AMD EPYC).", "r²SCAN single point, with a search for lower electronic states, in the DFT code, 2 runs (108 to 109 atoms): 40 to 45 s each on one H100.", "r²SCAN single point, with a search for lower electronic states, in the DFT code, 8 runs (108 to 133 atoms): 40 to 176 s each on one H200.", "PBEsol stresses of the perfect crystal, for its lattice, in the DFT code (1 atoms): 6 s on 16 vCPUs (AMD EPYC).", "PBEsol single point, with a search for lower electronic states, in the DFT code, 8 runs (108 to 133 atoms): 24 to 54 s each on one H200.", "RPBE stresses of the perfect crystal, for its lattice, in the DFT code (1 atoms): 5 s on 16 vCPUs (AMD EPYC).", "RPBE single point, with a search for lower electronic states, in the DFT code, 7 runs (109 to 133 atoms): 27 to 57 s each on one H200.", "RPBE single point, with a search for lower electronic states, in the DFT code (108 atoms): 22 s on one H100.", "r²SCAN relaxation, 8 runs (132 to 133 atoms): 155 to 466 s each on 16 vCPUs (AMD EPYC).", "r²SCAN single point, with a search for lower electronic states, in the DFT code, 4 runs (132 to 133 atoms): 887 to 2,803 s each on 16 vCPUs (AMD EPYC, Intel Xeon).", "r²SCAN relaxation, 8 runs (132 to 133 atoms): 15 to 33 s each on one H200."]}